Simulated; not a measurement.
{"title": "A matched pair for the selective deposition of Mo: Mo(CO)₆, with nPrCOOH as the inhibitor, on W(110) and on Si₃N₄", "precursor": "Mo(CO)₆ [hexacarbonylmolybdenum]", "inhibitor": "nPrCOOH [butanoic acid]", "co-reactant": "H₂ [hydrogen]", "series": ["Selective deposition: each precursor, after nPrCOOH [butanoic acid], on two surfaces. The first is bare W(110), and the second is amorphous Si₃N₄ with 4.3 NH₂ and 4.3 NH per nm²", "Selective deposition: Mo(CO)₆ [hexacarbonylmolybdenum], after each inhibitor, on two surfaces. The first is bare W(110), and the second is amorphous Si₃N₄ with 4.3 NH₂ and 4.3 NH per nm²"], "method": "Plane-wave PAW DFT, on periodic slabs. Learned potentials quenched any glass and proposed the poses and paths, and r²SCAN+rVV10 refined the lowest, so it gives the structures, bond lengths and charges. The other functionals' energies are single points on those structures, with hybrids only where the slab has a gap. A lower pose or path may exist, and only a few sorts of first reaction were searched. On a layer those were up to three sorts at what is left of the surface, and one attack on the inhibitor.", "known_errors": "Such calculations failed our test of whether they predict a measured selectivity. A kinetic rule, which we fixed beforehand, turned their energies into a call of growth on one surface, on the other, or with no selectivity. It was right for 22 of 50 published cases (44%), where always saying “no selectivity” is right for 25. Of the 25 selective cases it got 6 and had 3 backwards, and it called 9 of the other 25 selective. Where all the functionals agreed it was right for 19 of 38. On 24 further cases it got 11, as does that same guess. This tests the slabs, the energies and that rule together, and says nothing of any one energy's accuracy. The simpler comparisons of rates that are given here weren't tested themselves, and neither they nor the methods' agreement should be read as a forecast of whether or where a film grows. Each surface is one small, ideal patch, which is taken to stay as it is. A rate is that of the most reactive site that was found, however scarce, so a face with few such sites can seem as reactive as one with many. Steps, grain boundaries, dirt, later reactions, the precursor's decomposition in the gas and the growth of nuclei are left out, so a ratio of first steps' rates isn't a film's selectivity. This method's transition states missed our check against measurements: r²SCAN+rVV10 put 18 of 19, mostly of small molecules on silicon and metals, lower against the gas than experiments do, and was off by 0.38 eV on average (76% of their mean size, or 3.7 decades in a rate at 250 °C), and rev-vdW-DF2 by 0.30 eV (59%). A second check judged r²SCAN+rVV10's mean errors by pass marks that we fixed beforehand. Its measurements are mostly of small molecules, and its desorptions mostly of weakly bound ones, near 200 K. The 55 free-energy barriers to desorption from metals were 22% off, mostly too high, which passes, but is no better than guessing one value for all (rev-vdW-DF2 was 30% off, mostly too low, and misses). Without Au and Ag r²SCAN+rVV10's error is 32%, which would miss. The 31 on bare oxides and graphite were 18% off, which passes (rev-vdW-DF2 was 29% off, and misses). The 20 prefactors of desorption were 1.5 decades off, mostly too high, which only just passes, but is no better than guessing one value for all. The 16 free-energy barriers to a first reaction on metals were 26% off, mostly too low, which misses (rev-vdW-DF2 was 26% off, mostly too low, and misses). The 14 free-energy barriers to a layer's decomposition on metals were 51% off, mostly too high, which misses, and is no better than guessing one value for all (rev-vdW-DF2 was 50% off, and misses). The worst was four times too high, in a perfect layer that left its fragments no free site, and 3 more layers gave no value. The 10 chances that a precursor reacts at a collision were 4.2 decades off, too high in 8, which misses, and is no better than guessing one value for all (rev-vdW-DF2 was 4.0 decades off, too high in 8, and misses). About half of those references are our estimates from the dose that saturates a face, whereas the calculation is for its best site. The 12 chances that H₂ or CH₄ reacts at a collision with a metal were 1.6 decades off, too high in 12, which passes (rev-vdW-DF2 was 1.0 decades off, too high in 10, and passes). The 43 full layers' densities were 27% off, which misses. On metals the outcome was right for 42 of 43 molecules that react on heating, and 18 of 27 that leave whole, which misses. Another 5 of its slowest cases hadn't ended. No rate was checked for a precursor of Mo, Ru or Hf, on a native oxide, or for any precursor on a layer. The Si₃N₄ slab isn't in its lowest form. The values here count from the slab as it was prepared, unless they say otherwise.", "definitions": "Energies are electronic ones, in eV, with no zero-point term. A binding energy, a top and a reaction energy count from the surface and the molecule apart, and are negative where they lie lower. A reaction's top is its highest saddle, or what stands in for one, and its products may lie higher still. Its barrier is that top above the whole molecule's bound state, as it's given. No barrier was searched between that state and the gas or a path's start, so the desorption barrier is taken as the binding's size. A reaction's values are those of the site where its path was followed, and its product may lie lower at another. A table of the fastest reaction's rates takes each method's own fastest at each temperature. But on a layer each reaction's way in from the gas was followed too, and gives the top where it's the harder step. A layer's loss counts from the intact layer, with any co-reactant apart. It's that of one of the better-held molecules, so a weaker one may go sooner, and the last ones later. A method that has no value for it is given r²SCAN+rVV10's in the fates. Those and the uptakes are a freshly dosed layer's, before any co-reactant. A star marks what is bound to the surface, and ·H a molecule or ligand that has taken up a hydrogen.", "rates": {"about": "Rates are by transition-state theory, from each named method's energies on r²SCAN+rVV10's structures, with a value for each temperature. The spread is the range of the methods' logarithms. rev-vdW-DF2 and optB88-vdW are close kin, so their agreement shows little. Gases are ideal, with their translation, rigid rotation, symmetry number and spin. Calculated vibrations are r²SCAN+rVV10's harmonic ones, of the whole molecule and of the surface's light atoms that it engages. A small imaginary one counts as real, and any under 50 cm⁻¹ is raised to that. Estimated vibrations come from a rule of ours, which turns a gas's rigid motions into soft vibrations and is fitted to calculated ones, so their prefactors are only typical ones. On 919 calculated states, most of them outside that fit, it misses the free energy's thermal part by 12% on average (about 13-fold in a rate at 280 °C), and by far more with bulky ligands, so it's shifted to match a like calculated state where there is one. For a bulky precursor that is bonded or reacting on an insulator's layer, that shift instead comes from fits of ours to how tightly its structure is held, made on about 4,000 calculated states. With each face left out in turn, they miss those states' thermal part by 5% on average (about threefold in a rate at 250 °C). They're less sure in the most crowded states, and at a top that is no saddle. On a conductor's layer the same fits are used, and are less sure, since they were made on insulators. They're corrected there by half of their mean miss on the clean face, for that precursor or else for others. Every site is taken to cover 0.2 nm², to match the calculated one, to ignore its neighbours and to trap each molecule that strikes it while it's empty. Desorption follows from that by detailed balance. “At once” marks a constant over kT/h, about 10¹³ s⁻¹, where this theory fails and no spread is given. A reaction's rate is how fast an unreacted site is converted for good, if that were its only reaction. A product can fall back until its by-product leaves, or until a further step uses it up, which is assumed to take a second. Only the time that a site spends unreacted is counted, so a rate can exceed that step's. A layer's group that leaves as a molecule counts as lost only once it's in the gas. An H atom that splits off an arriving molecule on a metal is assumed not to return. The rate includes the wait for a molecule, so it can't exceed the collisions, and methods that all reach that limit may still differ on the barrier. Tunnelling, other conformers and a weakly bound molecule's free gliding are left out, so the spread isn't the whole error. These are single steps on an ideal face, and not rates of growth.", "celsius": [150, 250, 350], "pressures_Pa": {"precursor": 10, "inhibitor": 100, "co-reactant": 100}}, "surfaces": {"W(110)": {"is": "bare W(110)", "work_function_eV": {"r²SCAN+rVV10": 4.99}}, "Si₃N₄": {"is": "amorphous Si₃N₄ with 4.3 NH₂ and 4.3 NH per nm²", "note": "This is one patch of 1.2 nm² of one glass, whose sites differ from each other and from other patches'. Its top has tetrahedra that share an edge, which may be unusually reactive.", "slab's_band_edges_from_the_vacuum_eV": {"r²SCAN+rVV10": {"highest_filled": -4.53, "lowest_empty": -0.76}, "HSE06-D3(BJ)": {"highest_filled": -5.15, "lowest_empty": -0.75}}}}, "precursor_on_the_clean_surfaces": {"W(110)": {"cell": "1.13 nm², 64 atoms before the gas, 3×3 k-points and 540 eV", "doubts": ["Some of these results are doubtful; see the notes after them."], "whole_molecule": {"held_by": "8 bonds between its C and the face's W, 4 bonds between its Mo and the face's W and 4 bonds between its O and the face's W", "shortest_distances_Å": {"its C to the face's W": 2.01, "its Mo to the face's W": 2.74, "its O to the face's W": 2.05}, "its_most_stretched_bond": "Mo–C, by 27%", "bader_charge_of_the_bound_molecule_e": -3.26, "binding_energy_eV": {"r²SCAN+rVV10": -5.52, "rev-vdW-DF2": -4.76, "optB88-vdW": -4.43, "spread": "1.09 eV (20%)"}, "vibrations": "calculated", "desorption": {"log10_prefactor_per_second_at_250_C": 19.9, "log10_rate_constant_per_second": {"r²SCAN+rVV10": [-46.4, -33.7, -25.1], "rev-vdW-DF2": [-37.3, -26.3, -18.9], "optB88-vdW": [-33.3, -23.1, -16.2], "spread": [13.1, 10.6, 8.9]}}}, "fastest_reaction_by_r²SCAN+rVV10_at_250_C": {"equation": "Mo(CO)₆ → Mo(CO)₅* + CO*", "doubts": ["Some of these results are doubtful; see the notes after them."], "sort": "scission of its Mo–CO bond", "lengths_at_its_top_Å": {"Mo–C, parting": 2.58}, "bader_charge_of_the_gas's_atoms_at_its_end_e": -3.26, "reaction_energy_eV": {"r²SCAN+rVV10": -6.22, "rev-vdW-DF2": -5.41, "optB88-vdW": -5.06, "spread": "1.16 eV (19%)"}, "vibrations": "calculated and estimated", "notes_on_the_results": {"doubts": ["A constrained structure stands in for its transition state, so its rate is rough.", "Its reaction energy is that of a lower form of the product, to which no way was calculated."]}}, "notes_on_the_results": {"doubts": ["The bound molecule has a bond far longer than in the gas (Mo–C, by 27%), so it's only loosely called whole."]}}, "Si₃N₄": {"whole_molecule": {"held_by": "1 hydrogen bond between its O and the face's H", "shortest_distances_Å": {"its O to the face's H": 2.25}, "bader_charge_of_the_bound_molecule_e": -0.04, "binding_energy_eV": {"r²SCAN+rVV10": -0.55, "rev-vdW-DF2": -0.41, "optB88-vdW": -0.62, "HSE06-D3(BJ)": -0.67, "ωB97M-V": -0.6, "spread": "0.26 eV (47%)"}, "vibrations": "calculated", "desorption": {"log10_prefactor_per_second_at_250_C": 16.8, "log10_rate_constant_per_second": {"r²SCAN+rVV10": [11.6, 12.6, "at once"], "rev-vdW-DF2": ["at once", "at once", "at once"], "optB88-vdW": [10.7, 11.9, 12.7], "HSE06-D3(BJ)": [10.1, 11.4, 12.3], "ωB97M-V": [10.9, 12.1, 12.8]}}}, "fastest_reaction_by_r²SCAN+rVV10_at_250_C": {"equation": "Mo(CO)₆ → Mo(CO)₅* + CO", "sort": "loss of its CO to the gas", "lengths_at_its_top_Å": {"Mo–C, parting": 2.66, "Mo–N, forming": 2.89}, "reaction_energy_with_the_by_product_in_the_gas_eV": {"r²SCAN+rVV10": -0.04, "rev-vdW-DF2": 0.04, "optB88-vdW": -0.15, "HSE06-D3(BJ)": -0.2, "ωB97M-V": -0.19, "spread": "0.24 eV"}, "desorption_barrier_of_the_by_product_eV": {"r²SCAN+rVV10": 0.32, "rev-vdW-DF2": 0.29, "optB88-vdW": 0.37, "HSE06-D3(BJ)": 0.35, "ωB97M-V": 0.32, "spread": "0.08 eV (25%)"}, "vibrations": "calculated", "log10_prefactor_per_second_at_250_C": 12.6}, "other_reactions": [{"equation": "Mo(CO)₆ → MoC₆O₆(NH₂)*, with what it took from the face in brackets", "doubts": ["Some of these results are doubtful; see the notes after them."], "r²SCAN+rVV10": {"reaction_energy_eV": -0.6}, "notes_on_the_results": {"doubts": ["Its reaction energy is that of a lower form of the product, to which no way was calculated."]}}]}}, "inhibitor_on_the_clean_surfaces": {"W(110)": {"cell": "1.13 nm², 64 atoms before the gas, 3×3 k-points and 540 eV", "doubts": ["Some of these results are doubtful; see the notes after them."], "whole_molecule": {"held_by": "1 bond between its C and the face's W and 3 bonds between its O and the face's W", "shortest_distances_Å": {"its C to the face's W": 2.2, "its O to the face's W": 2.1}, "its_most_stretched_bond": "C–O, by 21%", "bader_charge_of_the_bound_molecule_e": -1.08, "binding_energy_eV": {"r²SCAN+rVV10": -2.26, "rev-vdW-DF2": -1.94, "optB88-vdW": -1.97, "spread": "0.32 eV (14%)"}, "vibrations": "calculated", "desorption": {"log10_prefactor_per_second_at_250_C": 18.9, "log10_rate_constant_per_second": {"r²SCAN+rVV10": [-7.8, -2.7, 0.8], "rev-vdW-DF2": [-3.9, 0.5, 3.4], "optB88-vdW": [-4.4, 0.1, 3.1], "spread": [3.9, 3.2, 2.6]}}}, "fastest_reaction_by_r²SCAN+rVV10_at_250_C": {"equation": "nPrCOOH → C₄H₇O* + O* + H*, in which further bonds part too", "doubts": ["Some of these results are doubtful; see the notes after them."], "sort": "scission of its O–H bond", "lengths_at_its_top_Å": {"O–H, parting": 1.23}, "bader_charge_of_the_gas's_atoms_at_its_end_e": -2.91, "vibrations": "calculated and estimated", "log10_prefactor_per_second_at_250_C": 13.3, "notes_on_the_results": {"doubts": ["Bonds other than its own changed too, and the energies include that.", "Its reaction energy is that of a lower form of the product, to which no way was calculated."]}}, "other_reactions": [{"equation": "nPrCOOH → C₄H₇O₂* + H*, by C–H scission", "doubts": ["Some of these results are doubtful; see the notes after them."], "notes_on_the_results": {"doubts": ["Its reaction energy is that of a lower form of the product, to which no way was calculated."]}}], "notes_on_the_results": {"doubts": ["The bound molecule has a bond far longer than in the gas (C–O, by 21%), so it's only loosely called whole."]}}, "Si₃N₄": {"whole_molecule": {"held_by": "1 hydrogen bond between its H and the face's N and 2 hydrogen bonds between its O and the face's H", "shortest_distances_Å": {"its H to the face's N": 1.56, "its O to the face's H": 1.89}, "its_most_stretched_bond": "O–H, by 8%", "bader_charge_of_the_bound_molecule_e": -0.11, "binding_energy_eV": {"r²SCAN+rVV10": -1.13, "rev-vdW-DF2": -1.03, "optB88-vdW": -1.18, "HSE06-D3(BJ)": -1.19, "ωB97M-V": -1.08, "spread": "0.16 eV (14%)"}, "vibrations": "calculated", "desorption": {"log10_prefactor_per_second_at_250_C": 18.2, "log10_rate_constant_per_second": {"r²SCAN+rVV10": [5.6, 8.0, 9.6], "rev-vdW-DF2": [6.8, 9.0, 10.4], "optB88-vdW": [4.9, 7.5, 9.2], "HSE06-D3(BJ)": [4.8, 7.4, 9.1], "ωB97M-V": [6.1, 8.5, 10.0], "spread": [2.0, 1.6, 1.3]}}}, "fastest_reaction_by_r²SCAN+rVV10_at_250_C": {"equation": "NH₂* + nPrCOOH → C₄H₇O₂* + NH₃", "sort": "condensation of its O–H with the face's N–H group", "lengths_at_its_top_Å": {"O–H, parting": 2.08, "H–N, forming": 1.02, "Si–O, forming": 1.74}, "desorption_barrier_of_the_by_product_eV": {"r²SCAN+rVV10": 0.24, "rev-vdW-DF2": 0.18, "optB88-vdW": 0.22, "HSE06-D3(BJ)": 0.23, "ωB97M-V": 0.24, "spread": "0.06 eV (25%)"}, "vibrations": "calculated", "log10_prefactor_per_second_at_250_C": 13.1}, "other_reactions": [{"equation": "nPrCOOH → C₄H₇O₂* + H*, by O–H scission, opening one of the face's Si–N bonds", "notes_on_the_results": {"doubts": ["At 250 °C its product mostly falls back."]}}]}}, "inhibitor_layers": {"W(110)": {"form": "a layer of C₄H₇O and O from nPrCOOH, held by C–W and O–W bonds (nPrCOOH → C₄H₇O* + O* + ½ H₂)", "doubts": ["Some of these results are doubtful; see the notes after them."], "molecules_in_the_cell": 6, "molecules_per_nm2": 4.0, "height_Å": 5.9, "bonds_to_the_face_of_its_largest_fragment": {"C–W": {"for_each_molecule": 3.0, "mean_Å": 2.29}, "O–W": {"for_each_molecule": 2.3, "mean_Å": 2.17}}, "share_of_the_face_hidden_from_above": 0.94, "widest_opening_from_above_Å": 1.8, "widest_opening_with_one_missing_Å": 3.6, "energy_of_adding_the_first_eV": {"r²SCAN+rVV10": -4.24, "rev-vdW-DF2": -3.8, "optB88-vdW": -3.81, "spread": "0.44 eV (10%)"}, "loss_by_heat": {"equation": "C₄H₇O* → C₃H₇* + CO*", "doubts": ["An acid's layer on a metal may also decompose by C–O or C–H scission, which wasn't searched, and so may go far sooner than this.", "Some of these results are doubtful; see the notes after them."], "reaction_energy_eV": {"r²SCAN+rVV10": 1.71, "rev-vdW-DF2": 1.65, "optB88-vdW": 1.65, "spread": "0.06 eV (4%)"}, "vibrations": "calculated and estimated", "log10_rate_of_crossing_its_top_per_molecule_per_second": {"r²SCAN+rVV10": [-8.3, -4.2, -1.5], "rev-vdW-DF2": [-7.4, -3.5, -0.8], "optB88-vdW": [-7.5, -3.6, -0.9], "spread": [0.9, 0.7, 0.7]}, "notes_on_the_results": {"doubts": ["By r²SCAN+rVV10 at 250 °C its product mostly falls back, so its rate of crossing is an upper limit on its decomposing by this path.", "In C₄H₇O* → C₃H₇* + CO* nothing was followed to the gas. Its products lie where the path ended, which may be far above their lowest places. So the molecule may decompose nearly as fast as it crosses that top."]}}, "notes_on_the_results": {"doubts": ["A lone molecule's first product reacted further as DFT relaxed it, and the layer is of what it became. In a crowded layer that might not happen."]}}, "Si₃N₄": {"form": "a layer of C₄H₇O₂ from nPrCOOH, held by O–Si bonds, in place of some of the face's NH₂ (nPrCOOH + NH₂* → C₄H₇O₂* + NH₃)", "molecules_in_the_cell": 5, "molecules_per_nm2": 4.3, "height_Å": 4.5, "bonds_to_the_face": {"O–Si": {"for_each_molecule": 1.0, "mean_Å": 1.67}}, "hydrogen_bonds": {"the face's N–H to its O": {"for_each_molecule": 0.6, "mean_Å": 2.08}}, "share_of_the_face_hidden_from_above": 0.94, "widest_opening_from_above_Å": 1.7, "widest_opening_with_one_missing_Å": 3.1, "face's_protons_left_in_the_cell": {"N–H": 5}, "energy_of_adding_the_first_eV": {"r²SCAN+rVV10": -0.9, "rev-vdW-DF2": -0.82, "optB88-vdW": -0.98, "HSE06-D3(BJ)": -0.88, "ωB97M-V": -0.96, "spread": "0.16 eV (18%)"}, "loss_by_heat": {"equation": "C₄H₇O₂* + H* → C₃H₈ + CO₂*", "doubts": ["Some of these results are doubtful; see the notes after them."], "reaction_energy_with_the_by_product_in_the_gas_eV": {"r²SCAN+rVV10": 0.63, "rev-vdW-DF2": 0.49, "optB88-vdW": 0.7, "HSE06-D3(BJ)": 0.58, "ωB97M-V": 0.76, "spread": "0.27 eV (43%)"}, "vibrations": "calculated", "log10_rate_per_molecule_per_second": {"r²SCAN+rVV10": [-28.3, -20.3, -14.9], "rev-vdW-DF2": [-25.9, -18.4, -13.3], "optB88-vdW": [-27.0, -19.3, -14.1], "HSE06-D3(BJ)": [-30.1, -21.8, -16.2], "ωB97M-V": [-33.0, -24.2, -18.1], "spread": [7.1, 5.8, 4.8]}, "notes_on_the_results": {"doubts": ["The layer is crowded, in that its weakest molecule gains 0.3 eV less than a lone one in r²SCAN+rVV10. Any one molecule's loss can relieve that, so a fast loss may only thin the layer."]}}, "loss_by_H₂": {"equation": "C₄H₇O₂* + H₂ → nPrCOOH + H*", "doubts": ["Some of these results are doubtful; see the notes after them."], "reaction_energy_with_the_by_product_in_the_gas_eV": {"r²SCAN+rVV10": 1.23, "rev-vdW-DF2": 1.07, "optB88-vdW": 1.37, "HSE06-D3(BJ)": 1.02, "ωB97M-V": 1.34, "spread": "0.35 eV (28%)"}, "vibrations": "calculated", "log10_rate_per_molecule_per_second": {"r²SCAN+rVV10": [-18.7, -14.5, -11.7], "rev-vdW-DF2": [-18.0, -13.9, -11.2], "optB88-vdW": [-19.2, -14.9, -12.0], "HSE06-D3(BJ)": [-18.1, -14.0, -11.3], "ωB97M-V": [-21.7, -17.0, -13.7], "spread": [3.7, 3.1, 2.5]}, "notes_on_the_results": {"doubts": ["The layer is crowded, in that its weakest molecule gains 0.3 eV less than a lone one in r²SCAN+rVV10. Any one molecule's loss can relieve that, so a fast loss may only thin the layer."]}}}}, "precursor_on_a_full_layer": {"Si₃N₄": {"whole_molecule": {"held_by": "no bond or hydrogen bond, going by distances", "shortest_distances_Å": {"its O to an inhibitor's H": 2.45}, "height_of_its_Mo_above_the_undisturbed_layer's_highest_heavy_atom_Å": 1.2, "bader_charge_of_the_bound_molecule_e": -0.02, "binding_energy_eV": {"r²SCAN+rVV10": -0.51, "rev-vdW-DF2": -0.39, "optB88-vdW": -0.67, "HSE06-D3(BJ)": -0.53, "ωB97M-V": -0.58, "spread": "0.28 eV (55%)"}, "vibrations": "estimated", "desorption": {"log10_prefactor_per_second_at_250_C": 16.4, "log10_rate_constant_per_second": {"r²SCAN+rVV10": [11.6, 12.6, "at once"], "rev-vdW-DF2": ["at once", "at once", "at once"], "optB88-vdW": [9.8, 11.1, 11.9], "HSE06-D3(BJ)": [11.5, 12.5, 13.1], "ωB97M-V": [10.8, 11.9, 12.6]}}}, "fastest_reaction_by_r²SCAN+rVV10_at_250_C": {"equation": "[C₄H₇O₂]* + Mo(CO)₆ → [C₄H₇O₂]Mo(CO)₅* + CO, where the inhibitor's group is in square brackets", "doubts": ["Its by-product was started where a simple model of dispersion holds it well, so it may bind more strongly elsewhere on the surface."], "sort": "an attack at a lone pair of the inhibitor's O", "lengths_at_its_top_Å": {"Mo–C, parting": 2.98, "Mo–O, forming": 2.8}, "reaction_energy_with_the_by_product_in_the_gas_eV": {"r²SCAN+rVV10": 0.36, "rev-vdW-DF2": 0.56, "optB88-vdW": 0.2, "HSE06-D3(BJ)": 0.42, "ωB97M-V": 0.19, "spread": "0.37 eV (103%)"}, "desorption_barrier_of_the_by_product_eV": {"r²SCAN+rVV10": 0.13, "rev-vdW-DF2": 0.11, "optB88-vdW": 0.17, "HSE06-D3(BJ)": 0.13, "ωB97M-V": 0.13, "spread": "0.06 eV (46%)"}, "vibrations": "calculated and estimated", "log10_prefactor_per_second_at_250_C": 12.3}, "other_reactions": [{"equation": "Mo(CO)₆ → Mo(CO)₅* + CO", "r²SCAN+rVV10": {"reaction_energy_with_the_by_product_in_the_gas_eV": 1.62}}, {"equation": "Mo(CO)₆ → MoC₆O₆(NH₂)*, with what it took from the face in brackets", "doubts": ["Some of these results are doubtful; see the notes after them."], "r²SCAN+rVV10": {"reaction_energy_eV": 0.58}, "notes_on_the_results": {"doubts": ["At 250 °C its product mostly falls back.", "Its saddle wasn't followed down to the reactants and the products."]}}]}}, "precursor_on_a_layer_with_one_molecule_missing": {"W(110)": {"cell": "1.48 nm², with 149 atoms in the slab and its layer, 2×2 k-points and a cutoff of 540 eV", "not_searched": ["No further reaction was searched, since in the learned potential the precursor reacts freely with the face itself."], "whole_molecule": {"held_by": "bonding of its C to the face's W, bonding of its O to the face's W and bonding of its Mo to the face's W", "shortest_distances_Å": {"its C to the face's W": 2.1}, "height_of_its_Mo_above_the_undisturbed_layer's_highest_heavy_atom_Å": -2.8, "bader_charge_of_the_bound_molecule_e": -2.45, "binding_energy_eV": {"r²SCAN+rVV10": -2.45, "rev-vdW-DF2": -1.8, "optB88-vdW": -1.71, "spread": "0.74 eV (30%)"}, "vibrations": "estimated", "desorption": {"log10_prefactor_per_second_at_250_C": 20.1, "log10_rate_constant_per_second": {"r²SCAN+rVV10": [-8.5, -3.0, 0.7], "rev-vdW-DF2": [-0.8, 3.2, 5.9], "optB88-vdW": [0.3, 4.1, 6.6], "spread": [8.8, 7.1, 5.9]}}}}, "Si₃N₄": {"whole_molecule": {"held_by": "no bond or hydrogen bond, going by distances", "shortest_distances_Å": {"its O to the face's H": 2.48}, "height_of_its_Mo_above_the_undisturbed_layer's_highest_heavy_atom_Å": 1.0, "bader_charge_of_the_bound_molecule_e": -0.03, "binding_energy_eV": {"r²SCAN+rVV10": -0.65, "rev-vdW-DF2": -0.54, "optB88-vdW": -0.82, "HSE06-D3(BJ)": -0.66, "ωB97M-V": -0.69, "spread": "0.28 eV (43%)"}, "vibrations": "estimated", "desorption": {"log10_prefactor_per_second_at_250_C": 16.4, "log10_rate_constant_per_second": {"r²SCAN+rVV10": [10.0, 11.3, 12.1], "rev-vdW-DF2": [11.4, 12.3, 13.0], "optB88-vdW": [8.0, 9.6, 10.7], "HSE06-D3(BJ)": [9.9, 11.1, 12.0], "ωB97M-V": [9.5, 10.9, 11.8], "spread": [3.4, 2.7, 2.3]}}}, "fastest_reaction_by_r²SCAN+rVV10_at_250_C": {"equation": "[C₄H₇O₂]* + Mo(CO)₆ → [C₄H₇O₂]Mo(CO)₅* + CO, where the inhibitor's group is in square brackets", "sort": "an attack at a lone pair of the inhibitor's O", "lengths_at_its_top_Å": {"Mo–C, parting": 2.98, "Mo–O, forming": 2.79}, "reaction_energy_with_the_by_product_in_the_gas_eV": {"r²SCAN+rVV10": 0.48, "rev-vdW-DF2": 0.63, "optB88-vdW": 0.34, "HSE06-D3(BJ)": 0.53, "ωB97M-V": 0.33, "spread": "0.30 eV (62%)"}, "desorption_barrier_of_the_by_product_eV": {"r²SCAN+rVV10": 0.12, "rev-vdW-DF2": 0.05, "optB88-vdW": 0.17, "HSE06-D3(BJ)": 0.06, "ωB97M-V": 0.13, "spread": "0.12 eV (100%)"}, "vibrations": "calculated and estimated", "log10_prefactor_per_second_at_250_C": 12.3}, "other_reactions": [{"equation": "Mo(CO)₆ → Mo(CO)₅* + CO", "doubts": ["Some of these results are doubtful; see the notes after them."], "r²SCAN+rVV10": {"reaction_energy_with_the_by_product_in_the_gas_eV": 0.86}, "notes_on_the_results": {"doubts": ["Its saddle wasn't followed down to the reactants and the products."]}}, {"equation": "Mo(CO)₆ → MoC₆O₆(NH₂)*, with what it took from the face in brackets", "r²SCAN+rVV10": {"reaction_energy_eV": -0.4}}]}}, "run_times": {"about": "Measured hours of all the calculations that this pair draws on, most of which other records share. A card is a GPU.", "programs": ["dft", "dft", "PET-MAD-S 1.6.0", "simple-dftd3 1.7"], "r²SCAN+rVV10": {"core_hours": 1728.67}, "rev-vdW-DF2": {"core_hours": 186.25}, "optB88-vdW": {"core_hours": 163.52}, "HSE06-D3(BJ)": {"core_hours": 42.55, "card_hours": 0.11}, "ωB97M-V": {"core_hours": 193.93, "card_hours": 0.17}, "searches, and other runs": {"core_hours": 737.52, "card_hours": 0.28}}}